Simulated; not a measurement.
{"formula": "Ba4In5", "space_group": "P6_3/mmc", "property": "relaxed structure and formation energy", "method": {"name": "r²SCAN", "program": "dft", "known_error": "On alloys and other crystals with few anions or none in our tests, it missed measured formation enthalpies by 0.05 eV per atom and volumes by 1.5% on average. Its competing phases and elements may have used any of our builds. Put on one zero, their energies agreed within 0.13 meV per atom in nine of ten, but about one magnetic run in fifty ended in another state."}, "notes": ["A learned potential took the relaxation's first steps, and DFT finished it. No distortion of lower symmetry was looked for, except any that an order of spins or orbitals brings, so the crystal may be unstable against one.", "The hull is built from a list of measured and predicted phases of these elements, in the same method. Most of those were relaxed by a learned potential and then loosely by DFT, which in a few left the potential's cell as it was.", "The states at the Fermi level are averaged over about 0.1 eV.", "A label such as Ba1 counts that element's sites, in the structure's order.", "The formation energy is relative to bcc Ba and tetragonal In.", "Our list of phases has no other structure of this formula, so none was compared."], "caution": "Some of these results are doubtful; see the notes after them.", "values": {"formation_energy_eV_per_atom": -0.563, "energy_above_hull_meV_per_atom": 41, "cohesive_energy_eV_per_atom": 2.8, "band_gap_eV": 0.0, "states_at_fermi_level_per_eV_per_atom": 0.39, "unenhanced_sommerfeld_coefficient_mJ_per_K2_per_mol_of_atoms": 0.91, "density_g_per_cm3": 5.63, "volume_Å3_per_atom": 36.81, "magnetic_order": "ferromagnetic", "kind_of_order_is_decided_in_this_method": false, "net_moment_μB_per_formula_unit": 0.84, "dimensions_of_bonding": 3, "is_polar": false, "nearest_neighbours_Å": {"In–In": 3.05, "Ba–In": 3.59}, "neighbours": {"Ba1": "9 In (3 at 3.74 and 6 at 3.78 Å) and 4 Ba (3 at 3.94 and 1 at 3.95 Å)", "Ba2": "7 In (1 at 3.59, 3 at 3.73 and 3 at 3.83 Å) and 6 Ba (3 at 3.94 and 3 at 4.58 Å)", "In1": "3 In at 3.05 Å and 7 Ba (1 at 3.59, 3 at 3.74 and 3 at 3.83 Å)", "In2": "6 In (2 at 3.05, 2 at 3.10 and 2 at 3.34 Å) and 6 Ba (2 at 3.73 and 4 at 3.78 Å) [icosahedron]"}, "lowest_mixture_of_other_formulas": [{"formula": "BaIn", "space_group": "Cmcm", "share_of_atoms": 0.667, "formation_energy_eV_per_atom": -0.579, "structure_is_from": "the Materials Project"}, {"formula": "BaIn2", "space_group": "Imma", "share_of_atoms": 0.333, "formation_energy_eV_per_atom": -0.655, "structure_is_from": "the Materials Project"}], "energy_above_that_mixture_meV_per_atom": 41}, "structure": {"cell": {"a": 6.44, "c": 18.445}, "sites": [["Ba", "4e", 0, 0, 0.143], ["Ba", "4f", "1/3", "2/3", 0.0727], ["In", "4f", "1/3", "2/3", 0.6221], ["In", "6h", 0.4938, 0.9876, 0.25]], "relaxed_in": "r²SCAN", "before_relaxation": {"source": "a guess, made by putting other elements into another crystal's structure, and relaxing or resizing it with learned potentials", "space_group": "P6_3/mmc", "cell": {"a": 6.39, "c": 18.525}, "sites": [["Ba", "4e", 0, 0, 0.1447], ["Ba", "4f", "1/3", "2/3", 0.0726], ["In", "4f", "1/3", "2/3", 0.6197], ["In", "6h", 0.4955, 0.991, 0.25]]}}, "notes_on_the_results": {"notes": ["The relaxed crystal is itself among the listed phases, one built by analogy with a form of Ba₄Al₅.", "The magnetic order is undecided, since a rougher run with opposed spins, which are slight within the atomic spheres, ended near or below parallel spins and wasn't followed up. DFT often gives a metal weak moments that the real one lacks, so this one's may not be real."]}, "run_times": {"relaxation_and_ground_state": ["The learned potential PET-MAD, first guess at the structure, which DFT may not use (18 atoms): 10 s on 4 vCPUs (AMD EPYC).", "r²SCAN single point, 2 runs (18 atoms): 19 s (72 k-points, light settings) and 32 s (32 k-points, spin-polarised) on 4 vCPUs (AMD EPYC).", "r²SCAN single point, 8 runs (18 atoms, 72 k-points, spin-polarised, light settings): 9 to 58 s each on 16 vCPUs, summing to 3.0 min.", "r²SCAN relaxation, 5 runs (18 atoms): from 17 s (192 k-points, 3 steps) to 49 s (72 k-points, spin-polarised, 6 steps) on 16 vCPUs, summing to 2.3 min.", "r²SCAN single point with band energies (18 atoms, 192 k-points, bands at 48 k-points, spin-polarised): 51 s on 16 vCPUs (AMD EPYC).", "Together these used 1.7 vCPU-hours."]}}